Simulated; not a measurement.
{"material": "amorphous Si₉₅P₅ oxide", "family": "silicate glasses and oxynitrides", "design": {"base": "Si", "second": "P", "second_percent": 5, "third": null, "third_percent": 0, "fourth": null, "fourth_percent": 0, "nitrogen": 0}, "nominal_atomic_percent": {"O": 66.94, "P": 1.65, "Si": 31.4}, "method": "One cell of this glass, which learned potentials quenched from the melt and DFT then relaxed. One cell's values scatter about the glass's. Springs kept the hot anions from pairing. So fast a quench leaves more disorder than a real glass has, and the composition may really crystallise or unmix. VASP then calculated the cells in r²SCAN+rVV10 at one k-point, without spin. A cell counts as relaxed if no force is over 0.15 eV/Å. A learned potential proposes how the ions follow a strain or a field, and directions in which it slides are pinned. That can leave one cell's modulus a fifth too high. The moduli are Voigt's averages, an upper bound. Neighbours are counted within 1.32 times the cation's usual distance to its three nearest anions, and their means are over the cations. The mean bond length averages each kind of bond's median. The formation energy is from the elements' crystals and molecules, whose runs had their own cutoff and k-meshes, with no correction. The electrons' responses are plain r²SCAN's. The spectrum is of independent electrons on a finer mesh, with the empty bands raised by HSE06's shift. Tauc's line is fitted where α is 30,000 to 200,000 per cm, and no gap is given where it ends well below the cells' lowest transitions. The index is at 633 nm, from ε∞ in a finite field, with that spectrum's dispersion.", "check_against_measurements": {"summary": "Against measurements on dense films and bulk glasses of oxides and oxynitrides, this method's mean error, and its root-mean-square error in a change, were: density 1% low and 5% (45 cases); Young's modulus 18% low and 21% (29 cases); index 1% high and 3% (34 cases); dielectric constant κ 3% low and 37% (76 cases); Tauc gap 13% low and 23% (31 cases, and 1 with no value). Over amorphous materials of all sorts, they were 1% high and 2% for 50 bond lengths, and 1% high and 13% for 53 coordination numbers. No formation energy or thermal conductivity was compared.", "properties": {"density": {"bar": "met", "least_change_taken_as_resolved": "12%"}, "Young's modulus": {"bar": "missed, with an error in a change of 21% (23% among films), against a bar of 11% and 64% for predicting no change", "least_change_taken_as_resolved": "26%"}, "refractive index": {"bar": "missed, with an error in a change of 4.1% among films, against a bar of 3.5% and 19% for predicting no change", "least_change_taken_as_resolved": "7%"}, "dielectric constant κ": {"bar": "missed, with an error in a change of 37% (45% among films), against a bar of 15% and 90% for predicting no change", "least_change_taken_as_resolved": "45%"}, "Tauc gap": {"bar": "missed, with an error in a change of 23%, against a bar of 9% and 39% for predicting no change", "least_change_taken_as_resolved": "26%"}, "mean bond length": {"bar": "missed, with an error in a change of 2.7% among films, against a bar of 2% and 22% for predicting no change", "least_change_taken_as_resolved": "4%"}, "mean coordination number": {"bar": "missed, with an error in a change of 13% (15% among films), against a bar of 10% and 69% for predicting no change", "least_change_taken_as_resolved": "17%"}}}, "atoms_in_the_cell": {"O": 67, "P": 2, "Si": 31}, "density_g_per_cm3": 2.262, "youngs_modulus_gpa": 73.178, "mean_coordination": 4.0, "mean_bond_length_angstrom": 1.62, "formation_energy_ev_per_atom": -2.916, "bulk_modulus_gpa": 47.759, "shear_modulus_gpa": 29.398, "failures": [], "structure_from_the_learned_potential": {"cubic_cell_side_angstrom": 11.379, "positions_angstrom": {"O": [[10.551, 5.803, 7.98], [2.658, 0.236, 5.26], [0.426, 1.824, 5.561], [3.409, 5.936, 10.531], [1.878, 6.708, 3.965], [2.866, 9.218, 4.068], [6.632, 5.914, 11.254], [6.713, 8.462, 0.066], [3.5, 2.936, 10.238], [1.303, 0.416, 10.054], [6.301, 4.105, 6.169], [2.2, 10.483, 7.889], [6.055, 2.518, 10.51], [2.34, 5.65, 1.6], [8.493, 3.05, 10.718], [1.59, 8.407, 6.143], [10.264, 9.054, 1.497], [10.449, 4.721, 10.438], [10.334, 7.318, 10.011], [1.462, 6.955, 9.235], [5.106, 8.709, 6.906], [7.43, 5.958, 4.419], [0.687, 10.912, 1.257], [0.135, 8.972, 8.293], [11.161, 1.906, 2.325], [0.703, 8.938, 10.904], [8.579, 5.221, 6.621], [10.942, 2.188, 11.046], [8.143, 0.976, 9.124], [7.233, 2.994, 8.257], [5.809, 4.946, 8.843], [4.512, 3.027, 7.75], [0.568, 4.389, 3.093], [3.857, 0.341, 9.424], [9.292, 1.603, 6.519], [4.113, 11.31, 2.992], [7.177, 10.184, 6.579], [4.647, 6.919, 1.199], [8.564, 8.153, 7.251], [0.661, 11.366, 3.725], [7.442, 9.599, 9.023], [6.715, 8.486, 4.591], [9.129, 7.865, 3.529], [4.661, 9.231, 9.888], [9.855, 3.853, 1.504], [10.622, 3.854, 6.61], [2.433, 4.557, 8.495], [0.234, 8.711, 3.835], [0.302, 10.683, 6.21], [9.887, 3.078, 4.217], [8.297, 5.762, 9.308], [6.176, 6.514, 6.646], [10.67, 1.147, 8.663], [6.063, 10.908, 10.767], [9.271, 10.569, 7.676], [10.322, 10.929, 10.822], [6.15, 7.39, 9.074], [4.553, 4.288, 0.786], [4.628, 1.738, 1.059], [11.284, 6.735, 2.205], [10.672, 6.133, 5.445], [3.785, 6.739, 8.003], [5.03, 10.474, 5.122], [6.998, 7.195, 2.253], [3.557, 10.822, 0.499], [2.249, 1.882, 8.13], [2.259, 1.372, 1.974]], "P": [[8.145, 9.503, 7.626], [10.139, 5.347, 6.549]], "Si": [[2.771, 6.047, 9.065], [0.344, 8.05, 9.601], [10.551, 8.078, 2.784], [0.83, 0.715, 2.311], [5.244, 7.315, 7.681], [2.36, 0.411, 8.825], [10.36, 2.541, 5.693], [9.272, 0.796, 7.948], [7.452, 2.332, 9.721], [7.592, 7.421, 3.72], [6.306, 9.356, 10.17], [3.164, 3.116, 8.656], [1.032, 0.365, 5.234], [6.014, 9.391, 5.741], [4.45, 10.733, 10.538], [1.632, 8.231, 4.514], [3.641, 0.612, 1.627], [5.936, 3.755, 7.713], [11.14, 9.902, 0.432], [6.222, 7.145, 0.872], [3.623, 10.633, 4.367], [4.702, 2.903, 11.329], [6.759, 5.977, 9.656], [1.181, 5.864, 2.736], [3.7, 5.682, 0.716], [11.128, 0.831, 10.183], [9.884, 5.877, 9.465], [7.14, 5.472, 5.909], [9.941, 3.443, 11.304], [10.71, 3.367, 2.816], [1.061, 9.586, 7.131]]}}, "structure_relaxed_by_dft": {"cubic_cell_side_angstrom": 11.374, "positions_angstrom": {"O": [[10.543, 5.795, 7.985], [2.684, 0.243, 5.314], [0.421, 1.825, 5.547], [3.408, 5.936, 10.516], [1.886, 6.705, 3.959], [2.876, 9.219, 4.103], [6.614, 5.912, 11.25], [6.705, 8.459, 0.071], [3.487, 2.925, 10.23], [1.296, 0.398, 10.025], [6.296, 4.119, 6.17], [2.205, 10.455, 7.884], [6.048, 2.538, 10.494], [2.321, 5.647, 1.585], [8.51, 2.987, 10.728], [1.568, 8.387, 6.145], [10.253, 9.043, 1.49], [10.431, 4.704, 10.428], [10.325, 7.31, 10.016], [1.454, 6.951, 9.22], [5.083, 8.704, 6.879], [7.44, 5.954, 4.42], [0.661, 10.917, 1.253], [0.12, 8.973, 8.295], [11.136, 1.893, 2.376], [0.703, 8.937, 10.9], [8.591, 5.218, 6.615], [10.971, 2.181, 11.067], [8.076, 0.963, 9.078], [7.267, 3.054, 8.273], [5.782, 4.96, 8.835], [4.528, 3.005, 7.759], [0.568, 4.384, 3.101], [3.86, 0.339, 9.407], [9.281, 1.596, 6.505], [4.051, 11.33, 2.994], [7.183, 10.147, 6.595], [4.632, 6.921, 1.199], [8.607, 8.141, 7.276], [0.761, 11.361, 3.715], [7.46, 9.579, 9.026], [6.719, 8.481, 4.588], [9.13, 7.859, 3.528], [4.652, 9.22, 9.875], [9.853, 3.846, 1.508], [10.621, 3.849, 6.621], [2.439, 4.549, 8.476], [0.244, 8.714, 3.82], [0.311, 10.685, 6.203], [9.865, 3.103, 4.23], [8.279, 5.76, 9.306], [6.208, 6.532, 6.66], [10.624, 1.179, 8.677], [6.066, 10.897, 10.746], [9.273, 10.564, 7.678], [10.305, 10.922, 10.805], [6.137, 7.404, 9.072], [4.534, 4.288, 0.786], [4.64, 1.729, 1.048], [11.274, 6.727, 2.206], [10.694, 6.125, 5.458], [3.78, 6.735, 7.991], [5.059, 10.485, 5.095], [6.988, 7.186, 2.256], [3.56, 10.814, 0.491], [2.244, 1.872, 8.111], [2.24, 1.405, 1.895]], "P": [[8.165, 9.484, 7.635], [10.148, 5.342, 6.555]], "Si": [[2.764, 6.041, 9.05], [0.338, 8.045, 9.599], [10.547, 8.074, 2.779], [0.836, 0.728, 2.3], [5.236, 7.318, 7.671], [2.362, 0.4, 8.805], [10.351, 2.544, 5.693], [9.244, 0.8, 7.939], [7.446, 2.33, 9.716], [7.595, 7.414, 3.718], [6.304, 9.336, 10.154], [3.164, 3.104, 8.644], [1.057, 0.375, 5.238], [6.016, 9.387, 5.733], [4.452, 10.726, 10.523], [1.634, 8.225, 4.515], [3.624, 0.623, 1.608], [5.939, 3.758, 7.716], [11.122, 9.899, 0.427], [6.209, 7.143, 0.878], [3.625, 10.643, 4.382], [4.694, 2.904, 11.32], [6.741, 5.981, 9.65], [1.179, 5.858, 2.737], [3.685, 5.684, 0.708], [11.122, 0.832, 10.18], [9.866, 5.872, 9.465], [7.151, 5.476, 5.913], [9.949, 3.426, 11.306], [10.696, 3.369, 2.83], [1.051, 9.574, 7.129]]}}, "run_times": ["melt and quench on the learned potential PET-MAD-S 1.6 (with VASP's single points, to correct its pressure), 5 runs (100 atoms): 3,804 to 7,170 s each on 4 vCPUs (AMD EPYC, Intel Xeon).", "r²SCAN+rVV10 relaxation in VASP, 6 runs (99 to 100 atoms): 264 to 518 s each on 16 vCPUs (AMD EPYC, Intel Xeon).", "r²SCAN response to a field in VASP, 4 runs (99 to 100 atoms): 648 to 1,640 s each on 16 vCPUs (AMD EPYC, Intel Xeon).", "r²SCAN response to a field in VASP (again, by damped steps, as the Born charges had missed their sum rule), 3 runs (99 to 100 atoms): 915 to 2,924 s each on 16 vCPUs (AMD EPYC, Intel Xeon).", "r²SCAN+rVV10 force constants in VASP, 4 runs (99 to 100 atoms): 518 to 717 s each on 16 vCPUs (AMD EPYC, Intel Xeon).", "r²SCAN+rVV10 elastic constants in VASP, 6 runs (99 to 100 atoms): 817 to 1,442 s each on 16 vCPUs (AMD EPYC).", "HSE06 levels in VASP, 4 runs (99 to 100 atoms): 117 to 160 s each on 16 vCPUs (AMD EPYC).", "r²SCAN optical spectrum in VASP, 4 runs (99 to 100 atoms): 417 to 1,061 s each on 16 vCPUs (AMD EPYC).", "melt and quench on the learned potential PET-MAD-S 1.6 (99 atoms): 6,777 s on 4 vCPUs (AMD EPYC)."]}